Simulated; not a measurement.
{"formula": "Y2Cu2O2SeS", "space_group": "P4mm", "property": "quasiparticle band gap", "method": {"name": "G₀W₀ from r²SCAN with the DFT code's correction for the incomplete basis, without phonons or spin–orbit coupling, but for the values that name the coupling", "program": "The DFT code, with the basis correction from", "known_error": "In our tests on 40 compounds of Cu, G₀W₀ from r²SCAN with the basis correction and the self-energy's diagonal alone missed 26 measured band gaps by 0.3 eV on average (by 14% in the median) and by 0.8 at worst, and was too wide in 6 and too narrow in 20. It lay from 0.19 eV below to 0.78 eV above the 14 measured optical gaps, which excitons can lower, and differed from them by 7% in the median. Spin–orbit coupling was included in those tests."}, "notes": ["For the gap with spin–orbit coupling, each band edge is moved as the coupling moves it in r²SCAN."], "structure": {"cell": {"a": 3.842, "c": 8.544}, "sites": [["Y", "1a", 0, 0, 0], ["Y", "1b", 0.5, 0.5, 0.2635], ["Cu", "2c", 0.5, 0, 0.6544], ["O", "2c", 0.5, 0, 0.1316], ["Se", "1a", 0, 0, 0.46], ["S", "1b", 0.5, 0.5, 0.8146]], "relaxed_in": "r²SCAN", "starting_structure": "a calculated one from the Open Quantum Materials Database"}, "values": {"band_gap_eV": 2.67, "gap_type": "direct", "valence_top_at": "Γ", "conduction_bottom_at": "Γ", "least_direct_gap_eV": 2.67, "numerical_error_eV": 0.25, "quasiparticle_weight_at_valence_top": 0.74, "quasiparticle_weight_at_conduction_bottom": 0.8, "gap_between_the_same_states_in_r²SCAN_eV": 1.86, "gap_between_the_same_states_with_bare_exchange_eV": 10.5, "band_gap_with_spin_orbit_eV": 2.64, "least_direct_gap_with_spin_orbit_eV": 2.64}, "ground_state": {"method": "r²SCAN", "program": "dft", "energy_above_hull_meV_per_atom": 42, "band_gap_eV": 1.86, "magnetic_order": "none"}, "notes_on_the_results": {"notes": ["On 64 k-points, with the screening and the empty bands cut off at 100 eV, G₀W₀'s gap is an unconverged 2.24 eV between the final edge states. Extrapolating the mesh, from 16 and 64 points, changes that by 0.00 eV. The DFT code's own correction for the incomplete basis, taken from two further runs on that finer mesh, one without it and one with it and with the program's own choice of bands and screening cutoff, changes it by +0.43 eV. The numerical error is about ±0.25 eV, mostly from the basis. The basis's share of that error isn't measured for this crystal, but is taken as 40% of the correction, and at least 0.25 eV.", "The compact d levels of Cu converge very slowly with the basis in GW, so where they form a band edge, the gap rests on the DFT code's correction for that basis, and may be off by a few tenths of an eV.", "As is usual, this G₀W₀ takes only the self-energy's diagonal, and linearises the quasiparticle equation. The weights Z are from the runs without the basis correction.", "The DFT code gives the quasiparticle levels and their correction for the basis, and our own scripts extrapolate them in k-points and interpolate them onto a denser mesh of k-points."]}, "run_times": {"this_property": ["G₀W₀@r²SCAN quasiparticle energies with their ground state, 2 runs (8 atoms, 333 bands, 100 eV screening cutoff): 14 s (16 k-points) and 47 s (64 k-points) on 4 vCPUs (Intel Xeon).", "r²SCAN single point with band energies (8 atoms, 72 k-points, bands at 6 k-points): 8 s on 4 vCPUs (Intel Xeon).", "G₀W₀@r²SCAN quasiparticle energies without the basis correction, with their ground state (8 atoms, 64 k-points, 333 bands, 100 eV screening cutoff): 45 s on 4 vCPUs (Intel Xeon).", "G₀W₀@r²SCAN quasiparticle energies with the basis correction, with their ground state (8 atoms, 64 k-points, 230 bands, 100 eV screening cutoff): 50 s on 4 vCPUs (Intel Xeon).", "r²SCAN+SOC single point with band energies (8 atoms, 72 k-points, with a search for the band edges over many further k-points): 19 s on 16 vCPUs (Intel Xeon).", "Together these used 16 vCPU-minutes."]}}